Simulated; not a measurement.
{"formula": "Tl3BrCl2", "space_group": "Immm", "property": "effective masses", "method": {"name": "r²SCAN+rVV10 without spin–orbit coupling or phonons, as the bare bands' conductivity masses, averaged over each edge's carriers at 300 K", "program": "The DFT code and BoltzTraP2 26.3.1", "known_error": "Without spin–orbit coupling, masses in compounds of Tl, Pb, Bi, Po or At can be far off, and in our tests on two lead chalcogenides were about four times the measured ones or more."}, "notes": ["A carrier's mass is the harmonic mean over directions.", "The distance to the next band is the least at one k-point, among the states within 0.1 eV of the edge.", "Spin–orbit coupling on its heavy atoms can change the masses markedly.", "Coordinates of k are in the reciprocal axes of the conventional cell.", "The remaining notes are on the crystal's structure and ground state.", "Without spin–orbit coupling, the gap in r²SCAN+rVV10 of a halide of Tl or Pb is typically about 10% too narrow.", "With spin–orbit coupling a gap in r²SCAN+rVV10 is usually too narrow, so it needn't be nearer the real one than the gap without."], "structure": {"cell": {"a": 4.561, "b": 6.453, "c": 13.636}, "sites": [["Tl", "2a", 0, 0, 0], ["Tl", "4i", 0, 0, 0.3252], ["Br", "2d", 0.5, 0, 0.5], ["Cl", "4j", 0.5, 0, 0.164]], "relaxed_in": "r²SCAN+rVV10", "starting_structure": "a calculated one from the Alexandria database"}, "values": {"electron_mass_mₑ": 0.35, "electron_masses_by_direction_mₑ": {"along c": 0.34, "along a": 0.34, "along b": 0.35}, "electron_density_of_states_mass_mₑ": 0.84, "effective_density_of_conduction_states_at_300_K_per_cm3": 1.9e+19, "conduction_bottom_at": "zone-boundary point k = (0.5, 0.5, 0)", "distance_to_the_next_conduction_band_eV": 1.04, "hole_mass_mₑ": 0.46, "hole_masses_by_direction_mₑ": {"along b": 0.39, "along a": 0.49, "along c": 0.51}, "hole_density_of_states_mass_mₑ": 1.0, "effective_density_of_valence_states_at_300_K_per_cm3": 2.5e+19, "valence_top_at": "zone-boundary point k = (0.5, 0.5, 0)", "distance_to_the_next_valence_band_eV": 0.62}, "ground_state": {"method": "r²SCAN+rVV10", "program": "dft", "energy_above_hull_meV_per_atom": 40, "magnetic_order": "none"}, "run_times": {"this_property": ["r²SCAN+rVV10 single point with band energies (6 atoms, 48 k-points, bands at 50 k-points): 11 s on 4 vCPUs (Intel Xeon).", "r²SCAN+rVV10 single point with band energies, 5 runs (6 atoms, 48 k-points): from 6 s (bands at 256 k-points) to 8 s (bands at 204 k-points) on 16 vCPUs, summing to 34 s.", "BoltzTraP2, band interpolation and Boltzmann transport (6 atoms, 2 bands, 743 irreducible k-points): 19 s on 4 vCPUs (Intel Xeon).", "Together these used 11 vCPU-minutes."]}}